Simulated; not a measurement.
{"formula": "CrSiPO", "space_group": "P4/nmm", "property": "plasma frequency and Fermi velocity", "method": {"name": "r²SCAN", "program": "The DFT code and BoltzTraP2 26.3.1", "known_error": "In our tests on 28 metals, its plasma frequencies missed the measured ones by 13% in the median and were mostly too high, most of all in the magnets Fe and FeSn, at 1.7 and 2.6 times the measured."}, "notes": ["BoltzTraP2 interpolated the bands from 9826 irreducible k-points. The sums over the Fermi surface are at 300 K, without spin–orbit coupling, averaged over magnetic domains. The plasma frequency is Drude's, unscreened. All electrons are taken to have one mean free path λ, which isn't calculated. Correlations that make electrons heavier are left out.", "These are the figures of the magnetic order that is given, and can change much with that order.", "The remaining notes are on the crystal's structure and ground state.", "r²SCAN can give a metal moments that are too large, or that the real one lacks, and can choose the wrong order."], "caution": "Some of these results are doubtful; see the notes after them.", "structure": {"origin_choice": 2, "cell": {"a": 4.035, "c": 8.006}, "sites": [["Cr", "2c", 0.25, 0.25, 0.5314], ["Si", "2a", 0.75, 0.25, 0], ["P", "2c", 0.25, 0.25, 0.8554], ["O", "2b", 0.75, 0.25, 0.5]], "relaxed_in": "r²SCAN", "starting_structure": "a calculated one from the Open Quantum Materials Database"}, "values": {"plasma_frequency_eV": 4.53, "rms_fermi_velocity_1e5_m_per_s": 8.99, "resistivity_times_mean_free_path_1e-16_ohm_m2": 25.8, "lowest_plasma_frequency_eV": 0.32, "highest_plasma_frequency_eV": 5.54, "resistivity_times_mean_free_path_along_best_axis_1e-16_ohm_m2": 17.3, "resistivity_times_mean_free_path_along_worst_axis_1e-16_ohm_m2": null}, "ground_state": {"method": "r²SCAN", "program": "dft", "energy_above_hull_meV_per_atom": 685, "magnetic_order": "antiferromagnetic"}, "notes_on_the_results": {"notes": ["The plasma frequency is 5.54 eV in the ab plane and 0.32 along c, with a root mean square of 4.53. On their own k-mesh, these sums have 0.16 states per eV and atom at the Fermi level.", "The resistivity times λ is 17.3 × 10⁻¹⁶ Ω m² in the ab plane and 2000 along c, with a harmonic mean of 25.8. A product of over 999 isn't given as a value, since it is only rough, and the k-mesh's noise can make it far too low.", "These figures aren't quite converged: between the two densest k-meshes that were used, the lowest, the middle and the highest plasma frequency differ by 0.01, 0.34 and 0.05 eV, and their root mean square by 3%.", "The remaining notes are on the crystal's structure and ground state.", "The crystal's relaxation moved far from the starting structure.", "Another structure of this formula, one from OQMD in space group Pmc2_1, lies 292 meV per atom below the crystal.", "In its magnetic order, a distortion strains the crystal by up to 0.4%, which is averaged out in the structure that is given."]}, "run_times": {"this_property": ["r²SCAN single point with band energies, 40 runs (32 atoms, 216 k-points, spin-polarised): from 62 s (bands at 33 k-points) to 4.8 min (bands at 320 k-points) on 16 vCPUs (AMD EPYC), summing to 1.9 h.", "BoltzTraP2, band interpolation and Boltzmann transport, 5 runs (32 atoms, 18 bands): from 5 s (33 irreducible k-points) to 27 s (1,233 irreducible k-points) on 4 vCPUs (AMD EPYC), summing to 70 s.", "BoltzTraP2, band interpolation and Boltzmann transport, 2 runs (32 atoms, 18 bands): 58 s (3,456 irreducible k-points) and 6.8 min (9,826 irreducible k-points) on 32 vCPUs.", "Together these used 35 vCPU-hours."]}}